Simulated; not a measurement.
{"material": "Pm-3m SrTiO₃(100) on Fm-3m Pt(100)", "what": "A dielectric film's permittivity, and the inverse capacitance of its ideal interface, calculated in r²SCAN+rVV10", "check_against_measurements": "The interface capacitance from this method failed its check against measurements, so it is only an ideal, abrupt interface's and shouldn't be taken for a real device's. On six measured capacitors it did worse than guessing, being about 60 m²/F too low for two of amorphous Al₂O₃, for which sapphire stood in, and from 7 too low to 9 too high for the others. The permittivities were far better than guessing, but also missed the bars that were set beforehand: the static one through a few crystals with soft modes, and the electronic one narrowly.", "cell": {"method": "Both lattices are from r²SCAN+rVV10 in VASP, and the electrode is strained to fit the film. This is the pair's smallest fit, whose faces needn't be those that would grow. The learned potential PET-MAD, with D3's dispersion, relaxed 32 placings and chose the endings and how the two lie. r²SCAN+rVV10 in our DFT code then relaxed the stack to 0.01 eV/Å, within any symmetry that it nearly had, and with the electrode's last 3 Å held where that potential left it. The DFT runs have no spin. It wasn't searched for unstable modes, and nothing tests whether the two would react.", "film": {"bulk_lattice_lengths_A": [3.902, 3.902, 3.902], "atoms": 30, "thickness_between_outer_atoms_A": 21.4, "plane_at_the_interface_before_relaxing": "1 Ti and 2 O"}, "electrode": {"bulk_lattice_lengths_A": [3.935, 3.935, 3.935], "atoms": 10, "thickness_between_outer_atoms_A": 7.9, "plane_at_the_interface_before_relaxing": "2 Pt", "strain_in_the_plane": "−0.9% and −0.9%"}, "shortest_distance_across": "2.15 Å, from the electrode's Pt to the film's O"}, "with_frozen_ions": {"method": "r²SCAN+rVV10, with electrons and then holes drawn in by a charged sheet over the film. The ions are frozen.", "program": "our DFT code", "no_value": "The gate changed the filling of the film's own levels by more than our limit, which is 2% of the added carriers, with both electrons and holes. That says nothing of a real stack's leakage, since this functional's gaps are too narrow and the levels may belong to the film's cut faces."}, "bulk_crystal": {"method": "The dielectric response of the film's bulk crystal in r²SCAN+rVV10, along the film's normal, at 0 K and in a fixed cell", "program": "our DFT code", "known_error": "Against measurements, the electronic value was 5% too high on average (41 crystals). The static one was a median of 5% off (43), but up to 60% too high where a mode is soft, and over three times too high in rutile.", "why_null": "The crystal has an unstable mode at 0 K, and so no static permittivity.", "pressure_at_this_lattice_GPa": -0.8, "static_permittivity": null, "electronic_permittivity": 5.65}, "structure": {"about": "As relaxed above. The first 30 atoms are the film's.", "cell_in_the_plane_A": [[3.902, 0.0], [0.0, 3.902]], "symbols": "Sr O Ti O O Sr O Ti O O Sr O Ti O O Sr O Ti O O Sr O Ti O O Sr O Ti O O Pt Pt Pt Pt Pt Pt Pt Pt Pt Pt", "positions_A": "0.11 -0.11 37.18; 2.06 1.84 37.40; 2.06 1.84 35.49; 4.01 1.84 35.44; 2.06 3.79 35.44; 0.11 -0.11 33.44; 2.06 1.84 33.48; 2.06 1.84 31.55; 0.11 1.84 31.54; 2.06 -0.11 31.54; 0.11 -0.11 29.58; 2.06 1.84 29.59; 2.06 1.84 27.65; 0.11 1.84 27.64; 2.06 -0.11 27.64; 0.11 -0.11 25.70; 2.06 1.84 25.69; 2.06 1.84 23.75; 0.11 1.84 23.75; 2.06 -0.11 23.75; 0.11 -0.11 21.80; 2.06 1.84 21.80; 2.06 1.84 19.86; 0.11 1.84 19.86; 2.06 3.79 19.86; 4.01 -0.11 17.92; 2.06 1.84 17.91; 2.06 1.84 15.98; 0.11 1.84 16.07; 2.06 3.79 16.07; 0.11 1.84 6.00; 0.11 3.79 7.94; 0.11 1.84 9.90; 0.11 3.79 11.87; 4.01 1.84 13.92; 2.06 3.79 6.00; 2.06 1.84 7.94; 2.06 3.79 9.90; 2.06 1.84 11.89; 2.06 -0.11 13.92"}, "run_times": ["structure search with the learned potential PET-MAD and D3 (40 atoms): 87 s on 16 vCPUs (Intel Xeon).", "r²SCAN+rVV10 relaxation of the stack in our DFT code (40 atoms): 119 s on 16 vCPUs (AMD EPYC).", "r²SCAN+rVV10 gating of the stack with frozen ions in our DFT code, 2 runs (40 atoms): 126 to 130 s each on 16 vCPUs (AMD EPYC).", "r²SCAN+rVV10 dielectric response of the bulk crystal in our DFT code (5 atoms): 20 s on 16 vCPUs (AMD EPYC)."]}